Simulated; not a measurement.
{"material": "amorphous SiO₂/largely crystalline HfO₂ with an oxide layer of 75% Ta and 25% Li", "family": "dipole layers between amorphous silica and largely crystalline hafnia", "design": {"dopant": "Li", "codopant": "Ta", "share": 75}, "added_cations_1e14_per_cm2": {"Li": 1.81, "Ta": 5.44}, "method": "Learned potentials made this structure. NEP89 quenched the two films, and PET-MAD relaxed them, and then, with every mass set to 25 u, melted the middle of the stack at 5000 K, held it at 3200 K for 4.5 ps, cooled it to 1400 K in 9 ps and then to 100 K, and relaxed it. r²SCAN at 500 eV (PAW, Γ point, dipole correction) then relaxed it for up to 12 steps, towards 0.12 eV/Å. Atoms tagged 0 stayed where the potentials put them, and those tagged 2 moved as one body. The undoped stacks' and crystalline oxides' values were calculated beforehand in the DFT code, with the same PAW files. A threshold shift is the vacuum step of a blank, which is the same stack with a layer of HfO₂, less this stack's.", "check_against_measurements": "This method missed its check: for six elements, differences between mean shifts were 0.32 V off, where 0.25 was allowed and predicting no change gives 0.44. That supports a large change's direction, and not its size. The other quantities are unchecked. No measured shift was compared for Li.", "limits": "There is no silicon channel, gate metal or fixed charge, and the layer was put at the interface by hand. The potentials have no explicit long-range electrostatics. PET-MAD's energies favour large dipoles more than r²SCAN's do, so it probably exaggerates differences between layers. The slab's free faces can set its gap. The melt's height is fixed by an assumed volume for each oxide, which the added thickness mostly repeats.", "note": "This is one small glass. Its step scatters from glass to glass by 0.6 to 1.2 V, depending on the layer, so only the mean of many is a prediction. A state's shares are as the DFT code divides it among the atoms, and another division would give other shares.", "zero_of_the_shifts": "The blank only adds HfO₂ to HfO₂, which should shift nothing, yet its vacuum step lies 0.26 ± 0.05 V from that of the stack with no layer, for an unknown cause. So the zero of these shifts is unsure by about that much, and those from the blank were mostly more negative than the measured ones.", "threshold_shift_of_all_cells_V": {"mean": -0.517, "standard_error": 0.08, "cells": 126, "mean_from_the_stack_with_no_layer": -0.257}, "r2SCAN": {"vacuum_step_hafnia_less_silica_eV": -0.891, "slab_gap_eV": 4.044, "highest_filled_state_shares": {"O": 0.95, "Si": 0.01, "Hf": 0.02, "Ta": 0.02, "Li": 0.0}, "lowest_empty_state_shares": {"O": 0.34, "Si": 0.01, "Hf": 0.01, "Ta": 0.63, "Li": 0.0}, "threshold_shift_V": -0.754, "largest_force_left_eV_per_angstrom": 0.068, "dopants": {"Li": {"effective_coordination_number": 3.04, "oxygen_bond_angstrom": 2.004, "share_of_its_oxygens_on_Si": 0.33, "share_of_its_oxygens_on_Hf": 0.33}, "Ta": {"effective_coordination_number": 4.87, "oxygen_bond_angstrom": 1.917, "share_of_its_oxygens_on_Si": 0.29, "share_of_its_oxygens_on_Hf": 0.29}}, "Si_O_Si_bridges": 44, "oxygens_on_one_Si": 8, "O_O_bonds": 0}, "structure_from_the_learned_potentials": {"cell_angstrom": [10.5, 10.5, 29.0], "elements": "O O O O O O Si Si Si O O O Si O Si Si Si Si O O O O O Si O O O Si O O Si O O O Si O O O Si O O Si O O O O O Si Si O Si O O O O O Si O O Si O Si O Si Si Si O O Si O O O O Hf Hf O Hf Hf O O Hf O O O Hf O O O O O O O Hf O Hf O O O O O Hf Hf O O O Hf Hf Hf O Hf O Hf O O O Hf O Hf O O O O O Hf O O O O O Hf O O Hf O Hf O O O Hf O O Hf Hf O O O Ta Ta Ta Ta O O O O Li O Li O O O O O O Ta O Ta O O", "tags": "110011000000110100011000011101011011011011000001000010111000010101010111122221121222212121222121212221222112111121121212212111122212111111112212111111111111111111111111", "positions_angstrom": [[10.098, 5.67, 12.324], [3.513, 6.17, 11.114], [2.245, 6.961, 5.905], [9.739, 0.756, 5.118], [1.433, 1.1, 11.115], [7.332, 9.971, 9.737], [4.377, 3.445, 6.686], [8.325, 4.834, 6.467], [2.793, 5.748, 6.833], [3.972, 4.904, 6.054], [1.731, 2.239, 8.757], [9.006, 8.667, 5.446], [4.464, 9.013, 11.044], [3.502, 8.631, 12.277], [6.05, 4.673, 8.695], [7.926, 0.413, 10.962], [5.438, 9.182, 6.523], [8.047, 7.608, 6.243], [8.058, 1.578, 6.889], [3.045, 3.057, 11.229], [3.841, 8.256, 9.776], [2.16, 9.079, 7.656], [0.265, 2.458, 6.695], [9.608, 6.411, 8.478], [4.755, 3.789, 8.247], [6.985, 4.061, 9.784], [3.981, 6.441, 13.83], [0.394, 10.361, 11.081], [3.973, 8.956, 5.847], [8.46, 3.832, 11.715], [6.451, 1.424, 6.767], [7.145, 1.778, 10.734], [3.72, 3.927, 13.78], [10.213, 9.863, 7.326], [9.742, 4.671, 11.131], [0.454, 3.653, 10.668], [1.187, 9.284, 5.248], [5.525, 6.086, 9.346], [4.105, 2.978, 12.515], [9.506, 5.06, 7.579], [9.39, 5.819, 9.961], [3.963, 5.141, 14.88], [5.422, 9.258, 8.166], [1.712, 4.614, 7.305], [3.032, 2.526, 6.573], [6.487, 8.022, 6.116], [5.645, 2.652, 6.055], [4.015, 6.674, 9.613], [9.346, 2.083, 6.029], [3.34, 6.514, 8.146], [2.411, 8.58, 6.12], [6.914, 4.845, 7.314], [7.052, 6.848, 13.622], [8.411, 7.38, 7.852], [0.658, 9.415, 9.792], [9.49, 0.608, 10.8], [1.682, 2.553, 10.425], [0.404, 7.352, 8.249], [8.251, 6.157, 5.53], [1.647, 2.975, 7.327], [6.047, 0.08, 5.963], [3.185, 7.019, 12.532], [5.942, 1.275, 8.3], [7.014, 3.296, 11.189], [10.173, 9.781, 5.705], [5.85, 10.436, 9.182], [8.738, 3.546, 5.545], [4.808, 10.499, 10.447], [0.667, 8.96, 8.269], [5.626, 3.435, 12.021], [0.385, 9.381, 12.359], [4.122, 1.464, 13.168], [5.259, 4.916, 15.872], [2.149, 4.408, 22.349], [9.146, 4.402, 22.355], [0.397, 0.266, 22.058], [0.402, 6.991, 23.451], [7.342, 7.795, 19.802], [5.591, 9.422, 20.259], [7.4, 5.517, 22.07], [9.482, 0.347, 18.453], [7.4, 0.268, 22.064], [5.651, 5.847, 23.882], [0.381, 2.988, 21.866], [3.898, 1.738, 23.45], [0.484, 1.609, 17.793], [2.147, 0.598, 23.868], [5.575, 6.832, 20.048], [5.646, 3.036, 23.835], [0.806, 6.676, 18.511], [2.157, 8.291, 23.814], [3.916, 8.24, 21.862], [0.393, 1.739, 23.45], [1.619, 7.039, 12.828], [3.907, 6.993, 23.45], [0.512, 4.154, 18.081], [9.153, 8.288, 23.828], [7.423, 6.131, 18.552], [2.153, 5.851, 23.874], [2.14, 3.038, 23.816], [5.652, 9.653, 22.346], [0.382, 8.272, 19.721], [9.149, 0.593, 23.875], [3.901, 0.268, 22.056], [5.657, 8.289, 23.825], [7.399, 2.671, 19.71], [5.595, 0.183, 18.584], [5.652, 4.402, 22.358], [3.783, 9.529, 18.303], [3.886, 2.763, 19.738], [2.151, 4.134, 20.22], [5.508, 5.375, 18.547], [5.643, 0.593, 23.873], [9.321, 1.777, 19.918], [2.657, 5.284, 15.89], [7.396, 1.739, 23.457], [5.64, 1.646, 20.065], [9.148, 9.652, 22.348], [4.11, 1.516, 18.061], [9.155, 5.846, 23.879], [3.906, 2.989, 21.869], [2.192, 8.883, 20.339], [3.904, 5.515, 22.065], [2.354, 0.456, 17.811], [6.797, 8.875, 18.222], [5.652, 4.174, 20.182], [7.131, 7.276, 16.198], [9.139, 3.036, 23.833], [7.394, 2.986, 21.872], [2.15, 9.657, 22.342], [9.185, 9.512, 20.051], [0.398, 5.514, 22.064], [3.984, 8.154, 19.748], [2.182, 1.549, 19.683], [0.569, 2.841, 19.675], [9.083, 4.21, 20.04], [9.12, 5.436, 16.58], [5.373, 9.502, 13.957], [2.267, 5.308, 17.816], [8.446, 2.399, 16.224], [0.396, 8.239, 21.865], [7.404, 6.993, 23.457], [9.447, 5.567, 18.567], [7.406, 8.237, 21.867], [5.89, 8.297, 11.392], [9.241, 7.021, 19.965], [4.639, 0.54, 14.786], [7.333, 9.172, 16.317], [6.91, 3.295, 15.985], [10.27, 7.544, 12.761], [5.706, 2.089, 15.204], [0.766, 9.665, 18.318], [3.076, 0.391, 15.811], [3.71, 6.634, 18.399], [7.418, 7.934, 10.194], [8.609, 8.031, 11.889], [10.166, 2.99, 16.656], [5.83, 10.378, 16.401], [7.631, 4.432, 14.633], [7.95, 9.245, 14.554], [6.736, 3.666, 17.913], [8.978, 9.688, 16.909], [7.472, 1.02, 18.447], [6.957, 8.641, 13.02], [9.723, 7.216, 14.501], [8.182, 6.184, 15.082], [7.475, 10.399, 12.379], [3.84, 4.1, 18.229]]}, "structure_after_r2SCAN": {"cell_angstrom": [10.5, 10.5, 29.0], "elements": "O O O O O O Si Si Si O O O Si O Si Si Si Si O O O O O Si O O O Si O O Si O O O Si O O O Si O O Si O O O O O Si Si O Si O O O O O Si O O Si O Si O Si Si Si O O Si O O O O Hf Hf O Hf Hf O O Hf O O O Hf O O O O O O O Hf O Hf O O O O O Hf Hf O O O Hf Hf Hf O Hf O Hf O O O Hf O Hf O O O O O Hf O O O O O Hf O O Hf O Hf O O O Hf O O Hf Hf O O O Ta Ta Ta Ta O O O O Li O Li O O O O O O Ta O Ta O O", "tags": "110011000000110100011000011101011011011011000001000010111000010101010111122221121222212121222121212221222112111121121212212111122212111111112212111111111111111111111111", "positions_angstrom": [[10.157, 5.669, 12.329], [3.567, 6.14, 11.086], [2.245, 6.961, 5.905], [9.739, 0.756, 5.118], [1.501, 1.107, 11.11], [7.402, 9.995, 9.656], [4.377, 3.445, 6.686], [8.325, 4.834, 6.467], [2.793, 5.748, 6.833], [3.972, 4.904, 6.054], [1.731, 2.239, 8.757], [9.006, 8.667, 5.446], [4.556, 8.98, 11.033], [3.63, 8.588, 12.286], [6.05, 4.673, 8.695], [7.998, 0.427, 10.89], [5.438, 9.182, 6.523], [8.047, 7.608, 6.243], [8.058, 1.578, 6.889], [3.131, 3.036, 11.191], [3.862, 8.254, 9.78], [2.16, 9.079, 7.656], [0.265, 2.458, 6.695], [9.608, 6.411, 8.478], [4.755, 3.789, 8.247], [7.023, 4.075, 9.756], [4.099, 6.389, 13.781], [0.453, 10.38, 11.067], [3.973, 8.956, 5.847], [8.537, 3.82, 11.67], [6.451, 1.424, 6.767], [7.208, 1.788, 10.689], [3.8, 3.869, 13.734], [10.213, 9.863, 7.326], [9.816, 4.676, 11.128], [0.544, 3.677, 10.674], [1.187, 9.284, 5.248], [5.547, 6.098, 9.307], [4.204, 2.944, 12.465], [9.506, 5.06, 7.579], [9.448, 5.814, 9.959], [4.129, 5.078, 14.816], [5.422, 9.258, 8.166], [1.712, 4.614, 7.305], [3.032, 2.526, 6.573], [6.487, 8.022, 6.116], [5.645, 2.652, 6.055], [4.042, 6.676, 9.597], [9.346, 2.083, 6.029], [3.34, 6.514, 8.146], [2.411, 8.58, 6.12], [6.914, 4.845, 7.314], [7.223, 6.797, 13.5], [8.411, 7.38, 7.852], [0.686, 9.406, 9.793], [9.564, 0.639, 10.75], [1.745, 2.557, 10.421], [0.404, 7.352, 8.249], [8.251, 6.157, 5.53], [1.647, 2.975, 7.327], [6.047, 0.08, 5.963], [3.284, 6.983, 12.511], [5.942, 1.275, 8.3], [7.087, 3.303, 11.154], [10.173, 9.781, 5.705], [5.887, 10.431, 9.171], [8.738, 3.546, 5.545], [4.884, 10.476, 10.459], [0.667, 8.96, 8.269], [5.706, 3.449, 11.984], [0.464, 9.419, 12.356], [4.272, 1.421, 13.079], [5.472, 4.866, 15.732], [2.421, 4.361, 22.209], [9.418, 4.355, 22.215], [0.669, 0.22, 21.917], [0.674, 6.945, 23.31], [7.61, 7.759, 19.674], [5.864, 9.381, 20.124], [7.672, 5.47, 21.93], [9.738, 0.295, 18.298], [7.672, 0.221, 21.924], [5.923, 5.801, 23.741], [0.653, 2.941, 21.726], [4.17, 1.692, 23.31], [0.743, 1.557, 17.651], [2.419, 0.552, 23.727], [5.847, 6.798, 19.925], [5.918, 2.989, 23.695], [1.052, 6.624, 18.399], [2.429, 8.245, 23.673], [4.188, 8.194, 21.722], [0.665, 1.693, 23.309], [1.713, 7.027, 12.775], [4.179, 6.947, 23.31], [0.734, 4.1, 17.941], [9.425, 8.242, 23.687], [7.686, 6.102, 18.433], [2.425, 5.805, 23.733], [2.412, 2.991, 23.676], [5.924, 9.606, 22.206], [0.643, 8.225, 19.589], [9.421, 0.547, 23.735], [4.174, 0.221, 21.915], [5.929, 8.243, 23.685], [7.66, 2.626, 19.577], [5.857, 0.15, 18.458], [5.924, 4.356, 22.218], [4.052, 9.492, 18.178], [4.164, 2.716, 19.602], [2.404, 4.124, 20.043], [5.775, 5.349, 18.434], [5.916, 0.546, 23.733], [9.587, 1.722, 19.772], [2.858, 5.212, 15.855], [7.668, 1.693, 23.317], [5.908, 1.602, 19.937], [9.42, 9.606, 22.208], [4.366, 1.478, 17.941], [9.427, 5.799, 23.739], [4.178, 2.942, 21.729], [2.457, 8.847, 20.192], [4.176, 5.469, 21.925], [2.609, 0.405, 17.704], [7.048, 8.842, 18.095], [5.935, 4.128, 20.052], [7.307, 7.231, 16.077], [9.412, 2.99, 23.693], [7.666, 2.94, 21.732], [2.422, 9.61, 22.202], [9.438, 9.464, 19.902], [0.67, 5.467, 21.924], [4.252, 8.116, 19.617], [2.44, 1.518, 19.56], [0.816, 2.79, 19.531], [9.347, 4.165, 19.915], [9.297, 5.384, 16.452], [5.532, 9.445, 13.877], [2.517, 5.239, 17.788], [8.682, 2.342, 16.053], [0.668, 8.192, 21.724], [7.676, 6.946, 23.317], [9.697, 5.523, 18.443], [7.678, 8.191, 21.727], [5.994, 8.258, 11.302], [9.502, 6.976, 19.842], [4.846, 0.512, 14.689], [7.552, 9.132, 16.198], [7.154, 3.25, 15.852], [10.383, 7.564, 12.715], [5.934, 2.055, 15.06], [1.012, 9.614, 18.188], [3.297, 0.362, 15.713], [3.96, 6.584, 18.305], [7.515, 7.962, 10.108], [8.744, 8.024, 11.774], [10.448, 2.926, 16.467], [6.062, 10.353, 16.281], [7.838, 4.389, 14.486], [8.132, 9.214, 14.415], [7.008, 3.632, 17.78], [9.214, 9.635, 16.756], [7.731, 0.994, 18.3], [7.095, 8.592, 12.928], [9.894, 7.247, 14.468], [8.368, 6.143, 14.968], [7.552, 10.371, 12.288], [4.136, 4.056, 18.111]]}, "run_times": ["melt and quench of 2 cells with the learned potential PET-MAD, 64 runs (168 atoms): 2,199 to 11,601 s each on 4 vCPUs (AMD EPYC, Intel Xeon).", "r²SCAN relaxation, 127 runs (168 atoms): 124 to 690 s each on 16 vCPUs (AMD EPYC, Intel Xeon).", "HSE06 single point, 4 runs (168 atoms): 436 to 1,161 s each on 16 vCPUs (AMD EPYC, Intel Xeon)."]}